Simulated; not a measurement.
{"formula": "V4RuIr5", "space_group": "P4/mmm", "property": "Bader charges", "method": {"name": "r²SCAN, with Bader's analysis of the density", "program": "our DFT code", "known_error": "In our tests on over 100 crystals, our DFT code's and VASP's mean charges of an element differed by 0.01 e in the median, and by about 0.3 e at most, in perchlorates, where our DFT code's match a calculation with all the electrons."}, "notes": ["Sites are numbered by element in the order of the structure's list, and are given only where an element's atoms differ by 0.05 e or more.", "A Bader charge is not an oxidation state: in a salt it's usually smaller, and in an alloy it also counts how the atoms share the space.", "Our own script averages the atoms' charges, and gives any maximum of the density on a bond between two like atoms of a non-metal or metalloid to those atoms.", "Electrons between the atoms, as in an electride, count as an atom's unless the density has a maximum there.", "The values leave out spin–orbit coupling."], "values": {"mean_charges_e": {"V": 1.16, "Ru": 0.27, "Ir": -0.98}, "charges_of_unlike_sites_e": {"Ir1": -1.16, "Ir2": -0.71, "Ir3": -1.17}, "mean_basin_volumes_Å3": {"V": 9.2, "Ru": 12.9, "Ir": 17.4}}, "structure": {"cell": {"a": 2.714, "c": 18.577}, "sites": [["V", "2g", 0, 0, 0.2036], ["V", "2g", 0, 0, 0.4011], ["Ru", "1a", 0, 0, 0], ["Ir", "1d", 0.5, 0.5, 0.5], ["Ir", "2h", 0.5, 0.5, 0.1022], ["Ir", "2h", 0.5, 0.5, 0.3022]], "relaxed_in": "r²SCAN", "starting_structure": "a calculated one from the Alexandria database"}, "ground_state": {"method": "r²SCAN", "program": "our DFT code", "energy_above_hull_meV_per_atom": 92, "magnetic_order": "none"}, "run_times": {"this_property": ["Our DFT code, r²SCAN single point with Bader charges (10 atoms, 676 k-points): 43 s on 4 vCPUs (Intel Xeon)."]}}